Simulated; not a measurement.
{"formula": "Co3Zn4", "space_group": "I4/mmm", "property": "optical response and colour of a metal", "method": {"name": "r²SCAN", "program": "dft", "known_error": "In our tests on 21 metals, its reflectance near 633 nm missed the measured one by 4 percentage points in the median, but by 19 to 28 in copper, TiN and AuAl₂, and in an earlier test by 38 in VN."}, "notes": ["The spectrum is that of independent particles, without local fields or spin–orbit coupling. The free electrons' damping isn't calculated, but taken as 0.1 eV. The transitions between bands are smeared by 0.1 eV, and their lifetimes, which would smooth peaks and dips, are left out.", "A reflectance is a flat surface's at normal incidence, and the colour is that of its mirror reflection in daylight. They and ε are means over polarisations. The film is free-standing and has that mean ε, and the sunlight is AM1.5G. The sphere is far smaller than the wavelength, and a value for a range is a mean over photon energy. The dip is the lowest clear local minimum from 390 to 750 nm, and its place is only rough.", "These are the figures of the magnetic order that is given, and can change much with that order. The plasma energy and colour can be far off if the moments are false.", "The lowest plasmon is taken as the first energy at which ε₁ rises through zero with an ε₂ under 2, or under 5 if that zero is sharp. The strongest peak of energy loss can lie far higher. Over 8 eV ε₁ often grazes zero, so the plasmon can be many eV wide, and another zero could have counted. Its energy hasn't been tested against measurement.", "The remaining notes are on the crystal's structure and ground state.", "r²SCAN puts the magnetic metals Cr, Fe and Co too low in energy beside many of their compounds, so one that has been made can seem unstable, most of all where that element is among its competing phases.", "r²SCAN can give a metal moments that are too large, or that the real one lacks, and can choose the wrong order."], "values": {"unscreened_plasma_energy_of_free_electrons_eV": 6.5, "least_unscreened_plasma_energy_over_polarisations_eV": 6.01, "polarisation_of_plasmon_and_onset": "across c", "lowest_plasmon_eV": 13.95, "interband_onset_eV": null, "reflectance_percent": {"450 nm": 56, "550 nm": 59, "633 nm": 58, "650 nm": 60}, "permittivity_at_633_nm": {"ε1": -5.4, "ε2": 18}, "dip_in_reflectance": {"wavelength_nm": 400, "reflectance_percent": 50}, "interband_ε2": {"0.5 eV": 48, "0.75 eV": 36, "1 eV": 32, "1.25 eV": 34, "1.5 eV": 22, "2 eV": 17, "3 eV": 12, "5 eV": 9.2}, "plasmonic_quality_−ε1/ε2_at_633_nm": 0.31, "colour_CIELAB": {"L*": 81, "a*": -2, "b*": 2, "C*": 3}, "sunlight_absorbed_by_an_opaque_piece_percent": 33, "daylight_through_a_10_nm_film_percent": 22, "width_of_hyperbolic_range_eV": 0.0, "absorption_of_a_small_sphere_in_water_um2_per_um3": {"400 to 700 nm": 17, "700 to 1350 nm": 4.4}, "mean_interband_ε2_from_800_to_2500_nm": 33}, "structure": {"cell": {"a": 2.682, "c": 24.156}, "sites": [["Co", "2a", 0, 0, 0], ["Co", "4e", 0, 0, 0.2792], ["Zn", "4e", 0, 0, 0.1502], ["Zn", "4e", 0, 0, 0.429]], "relaxed_in": "r²SCAN", "starting_structure": "a calculated one from the Alexandria database"}, "ground_state": {"method": "r²SCAN", "program": "dft", "energy_above_hull_meV_per_atom": 70, "magnetic_order": "ferromagnetic"}, "notes_on_the_results": {"notes": ["The free electrons' plasma energy is 6.50 eV (6.7 across c and 6.0 along c). The plasmon is given for light polarised across c, where the crystal conducts best. With the transitions between bands, the lowest plasmon lies at 13.95 eV, where that polarisation's ε₁ rises through zero and ε₂, with the free electrons' part, is 1.1.", "For light polarised across c, the ε₂ of the transitions between bands is already over 1 at 0.3 eV, the lowest energy that is looked at, so no onset is given. A clear window, in which it stays under 1 just above the plasmon, is looked for only where the plasmon lies under 5 eV.", "At 633 nm, depending on the polarisation, it reflects 56% across c and 62% along c, a contrast of 5 points by the unrounded values.", "The absorption of a small sphere of it in water has no strong, clear peak between 0.5 and 5 eV, but rises to 58 μm² per μm³ by 5 eV. The sphere's plasmon needs ε₁ near −3.5 and a small ε₂."]}, "run_times": {"this_property": ["r²SCAN single point with independent-particle optics (7 atoms, 968 k-points, 98 bands, k·p interpolation between the k-points, spin-polarised): 3.2 min on 4 vCPUs (AMD EPYC)."]}}